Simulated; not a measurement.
{"formula": "Cs2Fe(SO4)2·6H2O", "space_group": "P2_1/c", "property": "orbital make-up of the electronic states", "method": {"name": "r²SCAN+U (U = 2.5 eV on Fe), with Löwdin's projections of the states", "program": "our DFT code", "known_error": "In our tests on eleven compounds of Cr to Ni, VASP's U, which acts on other orbitals than our DFT code's, gave the d states 1 to 9 points more of the valence edge, in one made the lowest empty state another band's, and moved the d states' centre up by up to 0.4 eV and the anion's p down by up to 0.6 in the five where those were compared, while another choice of orbitals often changes a share by 10 to 60% of itself."}, "notes": ["Our DFT code projects the states on free atoms' orbitals, made orthogonal by Löwdin's method, and our own script averages over energy, so counts and shares are approximate.", "A shell's centre is the mean energy of the middle 80% of its filled states, over all its element's atoms, and its marks are the means around their 10% and 90% points. Its count includes its share of the bonds, so a formally empty shell has one too.", "Energies are from the valence-band top, and states are counted down to −12 eV, or −17 for Cs 5p. A shell may have gaps between its marks, so its centre is a mean and needn't be a level. Weight in a distant band can pull a mark far out, and the centre too.", "The U lowers the filled states of the shell that it acts on and raises the empty ones, so these figures depend on its size.", "The shares of the highest filled and the lowest empty state are means over any states that are degenerate with them. Those within 0.3 eV can differ, since a flatter band nearby can outweigh that state.", "The rest of the states lies in shells that aren't named, such as most elements' outer s, or in no orbital, as between the atoms. Most metals' empty p shells aren't projected on, so their neighbours' counts and shares take in part of that weight.", "The empty d shell of Cs isn't projected on, so the other atoms' shares take in part of that weight.", "These states are calculated without spin–orbit coupling, which would split Cs 5p.", "The remaining notes are on the crystal's structure and ground state.", "In our tests on oxides, the gap in r²SCAN with a U missed measured ones by 0.5 eV on average, and was about as often too wide as too narrow.", "r²SCAN+U can choose the wrong magnetic order, or give one to a crystal that really has none."], "caution": "Some of these results are doubtful; see the notes after them.", "values": {"filled_shells": {"Cs 5p": {"electrons_per_atom": 6.0, "centre_eV": -7.63, "lower_mark_eV": -8.0, "upper_mark_eV": -6.6}, "Fe 3d": {"electrons_per_atom": 6.2, "centre_eV": -3.11, "lower_mark_eV": -6.1, "upper_mark_eV": -0.2}, "H 1s": {"electrons_per_atom": 0.4, "centre_eV": -8.83, "lower_mark_eV": -10.0, "upper_mark_eV": -6.1}, "S 3p": {"electrons_per_atom": 1.2, "centre_eV": -7.48, "lower_mark_eV": -8.9, "upper_mark_eV": -5.6}, "O 2p": {"electrons_per_atom": 5.0, "centre_eV": -4.9, "lower_mark_eV": -8.9, "upper_mark_eV": -2.1}}, "shares_within_0.3_eV_of_the_valence_band_top_percent": {"Fe 3d": 95, "O 2p": 4, "the rest": 1}, "shares_within_0.3_eV_of_the_conduction_band_bottom_percent": {"Fe 3d": 94, "O 2p": 2, "H 1s": 1, "the rest": 3}, "shares_of_the_highest_filled_state_percent": {"Fe 3d": 95, "O 2p": 4, "the rest": 1}, "shares_of_the_lowest_empty_state_percent": {"Fe 3d": 74, "H 1s": 3, "O 2p": 2, "the rest": 21}, "other_spins_edge_below_the_valence_band_top_eV": 1.48, "other_spins_edge_above_the_conduction_band_bottom_eV": 0.09, "top_and_bottom_have_opposite_spins": false}, "structure": {"cell": {"a": 6.387, "b": 12.847, "c": 9.329, "beta": 106.61}, "sites": [["Cs", "4e", 0.3546, 0.1443, 0.63], ["Fe", "2a", 0, 0, 0], ["H", "4e", 0.019, 0.6843, 0.6558], ["H", "4e", 0.0779, 0.5979, 0.7795], ["H", "4e", 0.0956, 0.1306, 0.2401], ["H", "4e", 0.3238, 0.1024, 0.2122], ["H", "4e", 0.3113, 0.6418, 0.524], ["H", "4e", 0.3325, 0.5647, 0.4006], ["S", "4e", 0.2581, 0.6453, 0.1041], ["O", "4e", 0.0029, 0.1103, 0.8256], ["O", "4e", 0.0566, 0.6818, 0.1385], ["O", "4e", 0.1685, 0.1164, 0.1632], ["O", "4e", 0.2018, 0.579, 0.9692], ["O", "4e", 0.2944, 0.5678, 0.4953], ["O", "4e", 0.3882, 0.7362, 0.0823], ["O", "4e", 0.3931, 0.5831, 0.2325]], "relaxed_in": "r²SCAN+U (U = 2.5 eV on Fe)", "starting_structure": "a measured one from the Crystallography Open Database"}, "ground_state": {"method": "r²SCAN+U", "program": "our DFT code", "energy_above_hull_meV_per_atom": 0, "magnetic_order": "ferromagnetic", "kind_of_order_is_decided_in_this_method": false}, "notes_on_the_results": {"notes": ["What a shell has below the lowest energy that is counted, as in the 2s bands of N, O and F, is left out, so its count can be short. That limit may run through a band here, so the marks and centres of H 1s may depend on it.", "The highest energy at which Cs 5p holds most of the states is −7.50 eV, with no empty range between that and the next filled states.", "The remaining notes are on the crystal's structure and ground state.", "The magnetic order is undecided, since the lowest states are too close to rank with confidence.", "The electrons with a U may settle in several states, and this is the lowest that a search found in this cell."]}, "run_times": {"this_property": ["Our DFT code, r²SCAN+U single point with density of states (62 atoms, 36 k-points, 315-point k-mesh for the density of states, spin-polarised): 6.2 min on 16 vCPUs (AMD EPYC)."]}}